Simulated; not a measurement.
{"material": "amorphous B₀.₇Y₀.₃O₁.₅ on 4H-SiC", "family": "amorphous insulators on GaN and silicon carbide", "design": {"channel": "4H-SiC", "host": "B", "guest": "Y", "share": 0.3, "nitrogen": 0}, "what": "one periodic stack of amorphous B₀.₇Y₀.₃O₁.₅ and 4H-SiC(0001), with two interfaces", "formula": "Y13B31C120H24O78Si120", "method": "Quenched from the melt with the learned potential PET-MAD, and partly relaxed in r²SCAN with the channel's inner planes held. The barriers use this stack's line-up, HSE06 edges for the channel, and dielectric-dependent PBE0 edges for the vibrating glass. The channel is two mirrored halves, whose backs are capped with hydrogen and face each other across a gap.", "check_against_measurements": {"summary": "Barriers for holes were compared with 18 photoemission values from three groups, mostly of simple oxides on GaN. A change of insulator within one group's values was 0.63 eV off, against 1.03 eV for predicting no change, but among the metal oxides alone it was hardly better than predicting no change. Barriers for electrons failed the same check (1.6 eV off, no better than no change), and oxynitrides, the interface's own dipole and the other properties are unchecked.", "properties": {"barrier for holes": {"bar": "missed, with an error in a change of 0.63 eV, where 0.5 was allowed and predicting no change gives 1.03", "least_change_taken_as_resolved": "0.65 eV"}}, "failed": {"barrier for electrons": "an error in a change of 1.63 eV, against a bar of 0.50 and 1.60 for predicting no change"}}, "known_limit": "Against 12 measured cases on GaN and SiC, ten of this method's conduction edges were within about 0.8 eV, as often high as low. MgO's was about 3 eV too low, and that of an oxide of Al and Ti 1.5 eV too high. So a change in the barrier for electrons between insulators was no better than predicting none.", "caveats": ["By our own rule, a cell is partly crystallised if its cations' strongest Bragg peak is over half a perfect crystal's. Glassy ones have 0.15 to 0.4 of it, and some lie between.", "The hybrid's gaps of these glasses can miss those of real films by about 2 eV either way. Silica's is 9.9 eV against a measured 8.9 (Afanas'ev and Stesmans, 2000), and MgO's barriers on GaN are 2.3 eV for holes and 0.1 for electrons, against a measured 1.2 and 2.8 (Supardan and colleagues, 2019)."], "quench_ps": 13.8, "partly_crystallised": false, "strongest_bragg_peak_of_the_cations": 0.218, "barriers_ev": {"electrons": 2.492, "holes": 2.472}, "r2scan_gap_at_one_k_point_ev": 2.773, "largest_force_left_ev_angstrom": 0.277, "structure_from_learned_potential": {"lattice_angstrom": [[9.228, 5.328, 0.0], [-9.228, 5.328, 0.0], [0.0, 0.0, 44.843]], "sites_fractional": [["Si", 0.0021, 0.5066, 0.611], ["Si", 0.1673, 0.8426, 0.6102], ["Si", 0.9909, 0.996, 0.6138], ["Si", 0.1728, 0.3353, 0.6151], ["Si", 0.3357, 0.6754, 0.6105], ["Si", 0.3333, 0.1668, 0.6097], ["Si", 0.5038, 0.5037, 0.6103], ["Si", 0.6641, 0.8345, 0.611], ["Si", 0.4969, 0.9964, 0.6097], ["Si", 0.6666, 0.3401, 0.6094], ["Si", 0.8292, 0.665, 0.6097], ["Si", 0.8308, 0.1647, 0.6124], ["C", 0.1677, 0.6732, 0.5972], ["C", 0.3343, 0.0024, 0.5958], ["C", 0.1632, 0.1646, 0.5988], ["C", 0.3348, 0.5046, 0.5989], ["C", 0.5001, 0.8353, 0.5955], ["C", 0.4977, 0.3343, 0.5962], ["C", 0.6663, 0.6689, 0.5961], ["C", 0.8319, 0.0013, 0.5971], ["C", 0.6645, 0.1687, 0.5984], ["C", 0.8346, 0.5015, 0.5959], ["C", 0.9967, 0.8335, 0.5977], ["C", 0.0023, 0.3355, 0.6], ["Si", 0.1668, 0.668, 0.5549], ["Si", 0.3334, 0.0001, 0.5542], ["Si", 0.1651, 0.1661, 0.5559], ["Si", 0.3334, 0.5007, 0.5557], ["Si", 0.5001, 0.8335, 0.5543], ["Si", 0.4993, 0.3333, 0.5544], ["Si", 0.6665, 0.6673, 0.5546], ["Si", 0.8336, 0.0004, 0.5553], ["Si", 0.6664, 0.1668, 0.5552], ["Si", 0.8339, 0.5003, 0.5543], ["Si", 0.9991, 0.8336, 0.5552], ["Si", 0.0008, 0.3334, 0.5563], ["C", 0.1667, 0.5, 0.5411], ["C", 0.3333, 0.8333, 0.5411], ["C", 0.1667, 1.0, 0.5411], ["C", 0.3333, 0.3333, 0.5411], ["C", 0.5, 0.6667, 0.5411], ["C", 0.5, 0.1667, 0.5411], ["C", 0.6667, 0.5, 0.5411], ["C", 0.8333, 0.8333, 0.5411], ["C", 0.6667, 1.0, 0.5411], ["C", 0.8333, 0.3333, 0.5411], ["C", 0.0, 0.6667, 0.5411], ["C", 0.0, 0.1667, 0.5411], ["Si", 0.1667, 0.5, 0.4988], ["Si", 0.3333, 0.8333, 0.4988], ["Si", 0.1667, 1.0, 0.4988], ["Si", 0.3333, 0.3333, 0.4988], ["Si", 0.5, 0.6667, 0.4988], ["Si", 0.5, 0.1667, 0.4988], ["Si", 0.6667, 0.5, 0.4988], ["Si", 0.8333, 0.8333, 0.4988], ["Si", 0.6667, 1.0, 0.4988], ["Si", 0.8333, 0.3333, 0.4988], ["Si", 0.0, 0.6667, 0.4988], ["Si", 0.0, 0.1667, 0.4988], ["C", 0.1667, 0.6667, 0.4848], ["C", 0.3333, 0.0, 0.4848], ["C", 0.1667, 0.1667, 0.4848], ["C", 0.3333, 0.5, 0.4848], ["C", 0.5, 0.8333, 0.4848], ["C", 0.5, 0.3333, 0.4848], ["C", 0.6667, 0.6667, 0.4848], ["C", 0.8333, 0.0, 0.4848], ["C", 0.6667, 0.1667, 0.4848], ["C", 0.8333, 0.5, 0.4848], ["C", 0.0, 0.8333, 0.4848], ["C", 0.0, 0.3333, 0.4848], ["Si", 0.1667, 0.6667, 0.4427], ["Si", 0.3333, 0.0, 0.4427], ["Si", 0.1667, 0.1667, 0.4427], ["Si", 0.3333, 0.5, 0.4427], ["Si", 0.5, 0.8333, 0.4427], ["Si", 0.5, 0.3333, 0.4427], ["Si", 0.6667, 0.6667, 0.4427], ["Si", 0.8333, 0.0, 0.4427], ["Si", 0.6667, 0.1667, 0.4427], ["Si", 0.8333, 0.5, 0.4427], ["Si", 0.0, 0.8333, 0.4427], ["Si", 0.0, 0.3333, 0.4427], ["C", 1.0, 0.5, 0.4288], ["C", 0.1667, 0.8333, 0.4288], ["C", 0.0, 0.0, 0.4288], ["C", 0.1667, 0.3333, 0.4288], ["C", 0.3333, 0.6667, 0.4288], ["C", 0.3333, 0.1667, 0.4288], ["C", 0.5, 0.5, 0.4288], ["C", 0.6667, 0.8333, 0.4288], ["C", 0.5, 1.0, 0.4288], ["C", 0.6667, 0.3333, 0.4288], ["C", 0.8333, 0.6667, 0.4288], ["C", 0.8333, 0.1667, 0.4288], ["Si", 1.0, 0.5, 0.3865], ["Si", 0.1667, 0.8333, 0.3865], ["Si", 0.0, 0.0, 0.3865], ["Si", 0.1667, 0.3333, 0.3865], ["Si", 0.3333, 0.6667, 0.3865], ["Si", 0.3333, 0.1667, 0.3865], ["Si", 0.5, 0.5, 0.3865], ["Si", 0.6667, 0.8333, 0.3865], ["Si", 0.5, 1.0, 0.3865], ["Si", 0.6667, 0.3333, 0.3865], ["Si", 0.8333, 0.6667, 0.3865], ["Si", 0.8333, 0.1667, 0.3865], ["C", 0.1667, 0.6667, 0.3725], ["C", 0.3333, 0.0, 0.3725], ["C", 0.1667, 0.1667, 0.3725], ["C", 0.3333, 0.5, 0.3725], ["C", 0.5, 0.8333, 0.3725], ["C", 0.5, 0.3333, 0.3725], ["C", 0.6667, 0.6667, 0.3725], ["C", 0.8333, 0.0, 0.3725], ["C", 0.6667, 0.1667, 0.3725], ["C", 0.8333, 0.5, 0.3725], ["C", 0.0, 0.8333, 0.3725], ["C", 0.0, 0.3333, 0.3725], ["H", 0.1667, 0.6667, 0.3486], ["H", 0.3333, 0.0, 0.3486], ["H", 0.1667, 0.1667, 0.3486], ["H", 0.3333, 0.5, 0.3486], ["H", 0.5, 0.8333, 0.3486], ["H", 0.5, 0.3333, 0.3486], ["H", 0.6667, 0.6667, 0.3486], ["H", 0.8333, 0.0, 0.3486], ["H", 0.6667, 0.1667, 0.3486], ["H", 0.8333, 0.5, 0.3486], ["H", 0.0, 0.8333, 0.3486], ["H", 0.0, 0.3333, 0.3486], ["Si", 0.004, 0.4998, 0.0023], ["Si", 0.1692, 0.8334, 0.0008], ["Si", 0.9996, 0.9983, 0.9982], ["Si", 0.1636, 0.337, 0.9992], ["Si", 0.3308, 0.6728, 0.9997], ["Si", 0.3359, 0.1727, 0.9969], ["Si", 0.501, 0.5081, 0.9991], ["Si", 0.6674, 0.8307, 0.9997], ["Si", 0.5051, 0.0073, 0.9984], ["Si", 0.6694, 0.342, 1.0], ["Si", 0.8343, 0.6638, 0.0002], ["Si", 0.8336, 0.1662, 0.0015], ["C", 0.1674, 0.6681, 0.0156], ["C", 0.336, 0.0043, 0.0126], ["C", 0.1667, 0.1694, 0.0119], ["C", 0.3328, 0.5046, 0.0126], ["C", 0.5019, 0.8368, 0.0127], ["C", 0.501, 0.3398, 0.013], ["C", 0.6691, 0.6673, 0.0143], ["C", 0.8322, 0.998, 0.0137], ["C", 0.668, 0.1728, 0.0135], ["C", 0.837, 0.5018, 0.0146], ["C", 0.0009, 0.8323, 0.0133], ["C", 0.9993, 0.3322, 0.0156], ["Si", 0.167, 0.667, 0.0569], ["Si", 0.3341, 0.0013, 0.0554], ["Si", 0.1667, 0.1671, 0.055], ["Si", 0.3332, 0.5007, 0.0556], ["Si", 0.5003, 0.8341, 0.0556], ["Si", 0.4998, 0.3345, 0.0555], ["Si", 0.6671, 0.6666, 0.0562], ["Si", 0.8331, 0.9992, 0.0559], ["Si", 0.6665, 0.1678, 0.056], ["Si", 0.8338, 0.5003, 0.0565], ["Si", 0.0, 0.8331, 0.0558], ["Si", 1.0, 0.3327, 0.0569], ["C", 0.1667, 0.5, 0.0701], ["C", 0.3333, 0.8333, 0.0701], ["C", 0.1667, 1.0, 0.0701], ["C", 0.3333, 0.3333, 0.0701], ["C", 0.5, 0.6667, 0.0701], ["C", 0.5, 0.1667, 0.0701], ["C", 0.6667, 0.5, 0.0701], ["C", 0.8333, 0.8333, 0.0701], ["C", 0.6667, 1.0, 0.0701], ["C", 0.8333, 0.3333, 0.0701], ["C", 0.0, 0.6667, 0.0701], ["C", 0.0, 0.1667, 0.0701], ["Si", 0.1667, 0.5, 0.1123], ["Si", 0.3333, 0.8333, 0.1123], ["Si", 0.1667, 1.0, 0.1123], ["Si", 0.3333, 0.3333, 0.1123], ["Si", 0.5, 0.6667, 0.1123], ["Si", 0.5, 0.1667, 0.1123], ["Si", 0.6667, 0.5, 0.1123], ["Si", 0.8333, 0.8333, 0.1123], ["Si", 0.6667, 1.0, 0.1123], ["Si", 0.8333, 0.3333, 0.1123], ["Si", 0.0, 0.6667, 0.1123], ["Si", 0.0, 0.1667, 0.1123], ["C", 0.1667, 0.6667, 0.1264], ["C", 0.3333, 0.0, 0.1264], ["C", 0.1667, 0.1667, 0.1264], ["C", 0.3333, 0.5, 0.1264], ["C", 0.5, 0.8333, 0.1264], ["C", 0.5, 0.3333, 0.1264], ["C", 0.6667, 0.6667, 0.1264], ["C", 0.8333, 0.0, 0.1264], ["C", 0.6667, 0.1667, 0.1264], ["C", 0.8333, 0.5, 0.1264], ["C", 0.0, 0.8333, 0.1264], ["C", 0.0, 0.3333, 0.1264], ["Si", 0.1667, 0.6667, 0.1685], ["Si", 0.3333, 0.0, 0.1685], ["Si", 0.1667, 0.1667, 0.1685], ["Si", 0.3333, 0.5, 0.1685], ["Si", 0.5, 0.8333, 0.1685], ["Si", 0.5, 0.3333, 0.1685], ["Si", 0.6667, 0.6667, 0.1685], ["Si", 0.8333, 0.0, 0.1685], ["Si", 0.6667, 0.1667, 0.1685], ["Si", 0.8333, 0.5, 0.1685], ["Si", 0.0, 0.8333, 0.1685], ["Si", 0.0, 0.3333, 0.1685], ["C", 1.0, 0.5, 0.1824], ["C", 0.1667, 0.8333, 0.1824], ["C", 0.0, 0.0, 0.1824], ["C", 0.1667, 0.3333, 0.1824], ["C", 0.3333, 0.6667, 0.1824], ["C", 0.3333, 0.1667, 0.1824], ["C", 0.5, 0.5, 0.1824], ["C", 0.6667, 0.8333, 0.1824], ["C", 0.5, 1.0, 0.1824], ["C", 0.6667, 0.3333, 0.1824], ["C", 0.8333, 0.6667, 0.1824], ["C", 0.8333, 0.1667, 0.1824], ["Si", 1.0, 0.5, 0.2246], ["Si", 0.1667, 0.8333, 0.2246], ["Si", 0.0, 0.0, 0.2246], ["Si", 0.1667, 0.3333, 0.2246], ["Si", 0.3333, 0.6667, 0.2246], ["Si", 0.3333, 0.1667, 0.2246], ["Si", 0.5, 0.5, 0.2246], ["Si", 0.6667, 0.8333, 0.2246], ["Si", 0.5, 1.0, 0.2246], ["Si", 0.6667, 0.3333, 0.2246], ["Si", 0.8333, 0.6667, 0.2246], ["Si", 0.8333, 0.1667, 0.2246], ["C", 0.1667, 0.6667, 0.2387], ["C", 0.3333, 0.0, 0.2387], ["C", 0.1667, 0.1667, 0.2387], ["C", 0.3333, 0.5, 0.2387], ["C", 0.5, 0.8333, 0.2387], ["C", 0.5, 0.3333, 0.2387], ["C", 0.6667, 0.6667, 0.2387], ["C", 0.8333, 0.0, 0.2387], ["C", 0.6667, 0.1667, 0.2387], ["C", 0.8333, 0.5, 0.2387], ["C", 0.0, 0.8333, 0.2387], ["C", 0.0, 0.3333, 0.2387], ["H", 0.1667, 0.6667, 0.2625], ["H", 0.3333, 0.0, 0.2625], ["H", 0.1667, 0.1667, 0.2625], ["H", 0.3333, 0.5, 0.2625], ["H", 0.5, 0.8333, 0.2625], ["H", 0.5, 0.3333, 0.2625], ["H", 0.6667, 0.6667, 0.2625], ["H", 0.8333, 0.0, 0.2625], ["H", 0.6667, 0.1667, 0.2625], ["H", 0.8333, 0.5, 0.2625], ["H", 0.0, 0.8333, 0.2625], ["H", 0.0, 0.3333, 0.2625], ["Y", 0.4656, 0.106, 0.833], ["O", 0.8443, 0.2042, 0.794], ["O", 0.1945, 0.0249, 0.6892], ["B", 0.4679, 0.9368, 0.7092], ["B", 0.1318, 0.5627, 0.8036], ["B", 0.6693, 0.6217, 0.7075], ["Y", 0.7457, 0.5029, 0.863], ["O", 0.3809, 0.5323, 0.8116], ["O", 0.4342, 0.1532, 0.8822], ["O", 0.123, 0.009, 0.7704], ["Y", 0.8667, 0.8404, 0.9274], ["O", 0.3424, 0.9129, 0.8654], ["O", 0.7052, 0.4966, 0.9183], ["O", 0.6697, 0.0927, 0.8483], ["Y", 0.9903, 0.8024, 0.686], ["O", 0.017, 0.4914, 0.9658], ["O", 0.9954, 0.753, 0.908], ["Y", 0.4038, 0.7543, 0.8877], ["O", 0.3152, 0.7781, 0.7672], ["O", 0.9592, 0.3256, 0.9275], ["B", 0.4074, 0.9206, 0.7643], ["B", 0.797, 0.216, 0.8612], ["O", 0.6283, 0.5202, 0.7889], ["B", 0.9193, 0.3285, 0.7158], ["O", 0.8343, 0.1581, 0.9655], ["O", 0.3623, 0.8357, 0.6911], ["B", 0.7403, 0.5032, 0.9471], ["B", 0.1812, 0.0008, 0.7975], ["O", 0.5467, 0.6859, 0.9175], ["O", 0.8176, 0.637, 0.9628], ["B", 0.3386, 0.0075, 0.8857], ["O", 0.593, 0.2994, 0.7681], ["O", 0.9056, 0.1894, 0.869], ["B", 0.3054, 0.5395, 0.835], ["O", 0.4759, 0.9725, 0.6468], ["B", 0.6802, 0.6186, 0.7659], ["O", 0.5166, 0.935, 0.9137], ["O", 0.6061, 0.0018, 0.6998], ["O", 0.9398, 0.385, 0.6865], ["O", 0.1975, 0.5762, 0.8309], ["O", 0.6707, 0.5076, 0.6887], ["Y", 0.7875, 0.9654, 0.6808], ["B", 0.3954, 0.8369, 0.6612], ["O", 0.9101, 0.6729, 0.8358], ["O", 0.233, 0.9614, 0.9071], ["O", 0.3384, 0.7079, 0.6467], ["O", 0.4183, 0.3143, 0.7352], ["B", 0.8729, 0.0515, 0.8773], ["O", 0.967, 0.9722, 0.6499], ["O", 0.6835, 0.9364, 0.7589], ["O", 0.9313, 0.0199, 0.8997], ["O", 0.8531, 0.1819, 0.7151], ["O", 0.6797, 0.3727, 0.9633], ["B", 0.6731, 0.5137, 0.6579], ["B", 0.5331, 0.2957, 0.7391], ["O", 0.6207, 0.3394, 0.8204], ["B", 0.6544, 0.9547, 0.8493], ["O", 0.7264, 0.7592, 0.7767], ["O", 0.1191, 0.8698, 0.8124], ["O", 0.449, 0.6084, 0.7548], ["B", 0.018, 0.9135, 0.7519], ["B", 0.0081, 0.5267, 0.6768], ["Y", 0.6912, 0.2203, 0.6784], ["O", 0.5303, 0.8375, 0.8394], ["O", 0.5988, 0.2529, 0.7184], ["B", 0.4132, 0.5595, 0.7266], ["O", 0.2998, 0.119, 0.8072], ["B", 0.8308, 0.2175, 0.9384], ["O", 0.0544, 0.6372, 0.6961], ["B", 0.614, 0.386, 0.7934], ["B", 0.2346, 0.7422, 0.9494], ["O", 0.6565, 0.8017, 0.9627], ["B", 0.5795, 0.0363, 0.934], ["Y", 0.3588, 0.3587, 0.6853], ["O", 0.9856, 0.9741, 0.9631], ["O", 0.9083, 0.948, 0.7458], ["Y", 0.0898, 0.6314, 0.7474], ["O", 0.671, 0.3691, 0.6461], ["O", 0.3351, 0.1523, 0.6471], ["O", 0.3307, 0.3752, 0.9013], ["O", 0.3399, 0.5345, 0.8643], ["O", 0.5207, 0.0205, 0.9623], ["O", 0.2731, 0.4501, 0.7209], ["O", 0.5326, 0.4959, 0.6465], ["B", 0.0212, 0.7261, 0.8176], ["O", 0.6501, 0.8323, 0.6464], ["O", 0.1435, 0.3561, 0.9631], ["Y", 0.4571, 0.3003, 0.9209], ["O", 0.44, 0.9827, 0.736], ["O", 0.1757, 0.8125, 0.9646], ["O", 0.2098, 0.7311, 0.9189], ["O", 0.1778, 0.8848, 0.6469], ["O", 0.8093, 0.1478, 0.6484], ["O", 0.6934, 0.5861, 0.7379], ["Y", 0.2876, 0.3822, 0.7728], ["B", 0.4059, 0.4555, 0.8781], ["O", 0.4968, 0.9996, 0.7872], ["O", 0.3153, 0.6889, 0.9629], ["O", 0.0464, 0.6278, 0.7991], ["O", 0.5062, 0.5379, 0.962], ["O", 0.9208, 0.4015, 0.7401], ["O", 0.0225, 0.8031, 0.7379], ["O", 0.76, 0.9355, 0.8613], ["O", 0.3511, 0.1899, 0.9616], ["O", 0.8061, 0.6395, 0.6462], ["O", 0.7018, 0.1651, 0.9246], ["B", 0.1363, 0.815, 0.9108], ["O", 0.2047, 0.3413, 0.6504], ["B", 0.559, 0.6717, 0.9464], ["B", 0.7758, 0.8851, 0.7592], ["B", 0.9693, 0.2216, 0.7972], ["O", 0.774, 0.7665, 0.6984], ["O", 0.0914, 0.2315, 0.7992], ["Y", 0.6997, 0.1571, 0.7549], ["Y", 0.5057, 0.7661, 0.7918], ["B", 0.0468, 0.3925, 0.9516], ["O", 0.5131, 0.5923, 0.704], ["B", 0.2375, 0.0233, 0.6619], ["O", 0.5307, 0.471, 0.8675], ["O", 0.0124, 0.5435, 0.6466], ["O", 0.149, 0.4984, 0.7793], ["O", 0.8007, 0.3401, 0.864]]}, "structure_after_r2scan": {"lattice_angstrom": [[9.228, 5.328, 0.0], [-9.228, 5.328, 0.0], [0.0, 0.0, 44.843]], "sites_fractional": [["Si", 0.0026, 0.5051, 0.611], ["Si", 0.1682, 0.8413, 0.6102], ["Si", 0.9934, 0.9959, 0.6135], ["Si", 0.1746, 0.3352, 0.6151], ["Si", 0.3367, 0.6748, 0.6108], ["Si", 0.3338, 0.166, 0.6099], ["Si", 0.506, 0.5031, 0.6107], ["Si", 0.6654, 0.8334, 0.6113], ["Si", 0.4983, 0.9963, 0.6097], ["Si", 0.6684, 0.3395, 0.6093], ["Si", 0.8317, 0.6653, 0.6094], ["Si", 0.8332, 0.1637, 0.6122], ["C", 0.1684, 0.6719, 0.5974], ["C", 0.3355, 0.0019, 0.596], ["C", 0.1649, 0.1649, 0.5988], ["C", 0.3368, 0.5047, 0.5992], ["C", 0.5014, 0.8348, 0.5957], ["C", 0.4987, 0.3334, 0.5965], ["C", 0.6677, 0.6683, 0.5962], ["C", 0.8331, 0.0002, 0.597], ["C", 0.6661, 0.1682, 0.5985], ["C", 0.836, 0.5012, 0.5958], ["C", 0.9987, 0.8334, 0.5975], ["C", 0.0037, 0.3351, 0.6], ["Si", 0.1669, 0.6678, 0.555], ["Si", 0.3336, 0.0001, 0.5544], ["Si", 0.1654, 0.1661, 0.5559], ["Si", 0.334, 0.5009, 0.5558], ["Si", 0.5004, 0.8334, 0.5545], ["Si", 0.4993, 0.3331, 0.5546], ["Si", 0.6666, 0.6672, 0.5547], ["Si", 0.8337, 1.0, 0.5553], ["Si", 0.6665, 0.1667, 0.5553], ["Si", 0.834, 0.5002, 0.5544], ["Si", 0.9994, 0.8334, 0.5551], ["Si", 0.0011, 0.3332, 0.5563], ["C", 0.1667, 0.5, 0.5411], ["C", 0.3333, 0.8333, 0.5411], ["C", 0.1667, 1.0, 0.5411], ["C", 0.3333, 0.3333, 0.5411], ["C", 0.5, 0.6667, 0.5411], ["C", 0.5, 0.1667, 0.5411], ["C", 0.6667, 0.5, 0.5411], ["C", 0.8333, 0.8333, 0.5411], ["C", 0.6667, 1.0, 0.5411], ["C", 0.8333, 0.3333, 0.5411], ["C", 0.0, 0.6667, 0.5411], ["C", 0.0, 0.1667, 0.5411], ["Si", 0.1667, 0.5, 0.4988], ["Si", 0.3333, 0.8333, 0.4988], ["Si", 0.1667, 1.0, 0.4988], ["Si", 0.3333, 0.3333, 0.4988], ["Si", 0.5, 0.6667, 0.4988], ["Si", 0.5, 0.1667, 0.4988], ["Si", 0.6667, 0.5, 0.4988], ["Si", 0.8333, 0.8333, 0.4988], ["Si", 0.6667, 1.0, 0.4988], ["Si", 0.8333, 0.3333, 0.4988], ["Si", 0.0, 0.6667, 0.4988], ["Si", 0.0, 0.1667, 0.4988], ["C", 0.1667, 0.6667, 0.4848], ["C", 0.3333, 0.0, 0.4848], ["C", 0.1667, 0.1667, 0.4848], ["C", 0.3333, 0.5, 0.4848], ["C", 0.5, 0.8333, 0.4848], ["C", 0.5, 0.3333, 0.4848], ["C", 0.6667, 0.6667, 0.4848], ["C", 0.8333, 0.0, 0.4848], ["C", 0.6667, 0.1667, 0.4848], ["C", 0.8333, 0.5, 0.4848], ["C", 0.0, 0.8333, 0.4848], ["C", 0.0, 0.3333, 0.4848], ["Si", 0.1667, 0.6667, 0.4427], ["Si", 0.3333, 0.0, 0.4427], ["Si", 0.1667, 0.1667, 0.4427], ["Si", 0.3333, 0.5, 0.4427], ["Si", 0.5, 0.8333, 0.4427], ["Si", 0.5, 0.3333, 0.4427], ["Si", 0.6667, 0.6667, 0.4427], ["Si", 0.8333, 0.0, 0.4427], ["Si", 0.6667, 0.1667, 0.4427], ["Si", 0.8333, 0.5, 0.4427], ["Si", 0.0, 0.8333, 0.4427], ["Si", 0.0, 0.3333, 0.4427], ["C", 1.0, 0.5, 0.4288], ["C", 0.1667, 0.8333, 0.4288], ["C", 0.0, 0.0, 0.4288], ["C", 0.1667, 0.3333, 0.4288], ["C", 0.3333, 0.6667, 0.4288], ["C", 0.3333, 0.1667, 0.4288], ["C", 0.5, 0.5, 0.4288], ["C", 0.6667, 0.8333, 0.4288], ["C", 0.5, 1.0, 0.4288], ["C", 0.6667, 0.3333, 0.4288], ["C", 0.8333, 0.6667, 0.4288], ["C", 0.8333, 0.1667, 0.4288], ["Si", 1.0, 0.5, 0.3865], ["Si", 0.1667, 0.8333, 0.3865], ["Si", 0.0, 0.0, 0.3865], ["Si", 0.1667, 0.3333, 0.3865], ["Si", 0.3333, 0.6667, 0.3865], ["Si", 0.3333, 0.1667, 0.3865], ["Si", 0.5, 0.5, 0.3865], ["Si", 0.6667, 0.8333, 0.3865], ["Si", 0.5, 1.0, 0.3865], ["Si", 0.6667, 0.3333, 0.3865], ["Si", 0.8333, 0.6667, 0.3865], ["Si", 0.8333, 0.1667, 0.3865], ["C", 0.1667, 0.6667, 0.3725], ["C", 0.3333, 0.0, 0.3725], ["C", 0.1667, 0.1667, 0.3725], ["C", 0.3333, 0.5, 0.3725], ["C", 0.5, 0.8333, 0.3725], ["C", 0.5, 0.3333, 0.3725], ["C", 0.6667, 0.6667, 0.3725], ["C", 0.8333, 0.0, 0.3725], ["C", 0.6667, 0.1667, 0.3725], ["C", 0.8333, 0.5, 0.3725], ["C", 0.0, 0.8333, 0.3725], ["C", 0.0, 0.3333, 0.3725], ["H", 0.1667, 0.6667, 0.3486], ["H", 0.3333, 0.0, 0.3486], ["H", 0.1667, 0.1667, 0.3486], ["H", 0.3333, 0.5, 0.3486], ["H", 0.5, 0.8333, 0.3486], ["H", 0.5, 0.3333, 0.3486], ["H", 0.6667, 0.6667, 0.3486], ["H", 0.8333, 0.0, 0.3486], ["H", 0.6667, 0.1667, 0.3486], ["H", 0.8333, 0.5, 0.3486], ["H", 0.0, 0.8333, 0.3486], ["H", 0.0, 0.3333, 0.3486], ["Si", 0.0001, 0.4952, 0.0025], ["Si", 0.167, 0.8286, 0.0001], ["Si", 0.9959, 0.9929, 0.998], ["Si", 0.1604, 0.3323, 0.9992], ["Si", 0.3282, 0.6676, 0.9996], ["Si", 0.3331, 0.1677, 0.9976], ["Si", 0.5001, 0.504, 0.9995], ["Si", 0.6655, 0.8274, 0.0006], ["Si", 0.5029, 0.0015, 0.9985], ["Si", 0.667, 0.3353, 0.0017], ["Si", 0.8322, 0.6593, 0.0006], ["Si", 0.831, 0.1617, 0.0023], ["C", 0.1649, 0.664, 0.0153], ["C", 0.3338, 0.9993, 0.0123], ["C", 0.1637, 0.165, 0.0118], ["C", 0.331, 0.5001, 0.0123], ["C", 0.4992, 0.8322, 0.0128], ["C", 0.4988, 0.3355, 0.0134], ["C", 0.6679, 0.6639, 0.0146], ["C", 0.8309, 0.9946, 0.0141], ["C", 0.6651, 0.1668, 0.0141], ["C", 0.8349, 0.4978, 0.0152], ["C", 0.9996, 0.8285, 0.0131], ["C", 0.9971, 0.3288, 0.0158], ["Si", 0.1665, 0.6663, 0.0567], ["Si", 0.3335, 0.0, 0.0552], ["Si", 0.1658, 0.1663, 0.0549], ["Si", 0.3327, 0.4999, 0.0555], ["Si", 0.4996, 0.8333, 0.0556], ["Si", 0.4993, 0.3339, 0.0557], ["Si", 0.6671, 0.666, 0.0563], ["Si", 0.8331, 0.9986, 0.0561], ["Si", 0.6659, 0.1666, 0.0562], ["Si", 0.8338, 0.4999, 0.0568], ["Si", 0.9999, 0.8323, 0.0556], ["Si", 0.9996, 0.3323, 0.0569], ["C", 0.1667, 0.5, 0.0701], ["C", 0.3333, 0.8333, 0.0701], ["C", 0.1667, 1.0, 0.0701], ["C", 0.3333, 0.3333, 0.0701], ["C", 0.5, 0.6667, 0.0701], ["C", 0.5, 0.1667, 0.0701], ["C", 0.6667, 0.5, 0.0701], ["C", 0.8333, 0.8333, 0.0701], ["C", 0.6667, 1.0, 0.0701], ["C", 0.8333, 0.3333, 0.0701], ["C", 0.0, 0.6667, 0.0701], ["C", 0.0, 0.1667, 0.0701], ["Si", 0.1667, 0.5, 0.1123], ["Si", 0.3333, 0.8333, 0.1123], ["Si", 0.1667, 1.0, 0.1123], ["Si", 0.3333, 0.3333, 0.1123], ["Si", 0.5, 0.6667, 0.1123], ["Si", 0.5, 0.1667, 0.1123], ["Si", 0.6667, 0.5, 0.1123], ["Si", 0.8333, 0.8333, 0.1123], ["Si", 0.6667, 1.0, 0.1123], ["Si", 0.8333, 0.3333, 0.1123], ["Si", 0.0, 0.6667, 0.1123], ["Si", 0.0, 0.1667, 0.1123], ["C", 0.1667, 0.6667, 0.1264], ["C", 0.3333, 0.0, 0.1264], ["C", 0.1667, 0.1667, 0.1264], ["C", 0.3333, 0.5, 0.1264], ["C", 0.5, 0.8333, 0.1264], ["C", 0.5, 0.3333, 0.1264], ["C", 0.6667, 0.6667, 0.1264], ["C", 0.8333, 0.0, 0.1264], ["C", 0.6667, 0.1667, 0.1264], ["C", 0.8333, 0.5, 0.1264], ["C", 0.0, 0.8333, 0.1264], ["C", 0.0, 0.3333, 0.1264], ["Si", 0.1667, 0.6667, 0.1685], ["Si", 0.3333, 0.0, 0.1685], ["Si", 0.1667, 0.1667, 0.1685], ["Si", 0.3333, 0.5, 0.1685], ["Si", 0.5, 0.8333, 0.1685], ["Si", 0.5, 0.3333, 0.1685], ["Si", 0.6667, 0.6667, 0.1685], ["Si", 0.8333, 0.0, 0.1685], ["Si", 0.6667, 0.1667, 0.1685], ["Si", 0.8333, 0.5, 0.1685], ["Si", 0.0, 0.8333, 0.1685], ["Si", 0.0, 0.3333, 0.1685], ["C", 1.0, 0.5, 0.1824], ["C", 0.1667, 0.8333, 0.1824], ["C", 0.0, 0.0, 0.1824], ["C", 0.1667, 0.3333, 0.1824], ["C", 0.3333, 0.6667, 0.1824], ["C", 0.3333, 0.1667, 0.1824], ["C", 0.5, 0.5, 0.1824], ["C", 0.6667, 0.8333, 0.1824], ["C", 0.5, 1.0, 0.1824], ["C", 0.6667, 0.3333, 0.1824], ["C", 0.8333, 0.6667, 0.1824], ["C", 0.8333, 0.1667, 0.1824], ["Si", 1.0, 0.5, 0.2246], ["Si", 0.1667, 0.8333, 0.2246], ["Si", 0.0, 0.0, 0.2246], ["Si", 0.1667, 0.3333, 0.2246], ["Si", 0.3333, 0.6667, 0.2246], ["Si", 0.3333, 0.1667, 0.2246], ["Si", 0.5, 0.5, 0.2246], ["Si", 0.6667, 0.8333, 0.2246], ["Si", 0.5, 1.0, 0.2246], ["Si", 0.6667, 0.3333, 0.2246], ["Si", 0.8333, 0.6667, 0.2246], ["Si", 0.8333, 0.1667, 0.2246], ["C", 0.1667, 0.6667, 0.2387], ["C", 0.3333, 0.0, 0.2387], ["C", 0.1667, 0.1667, 0.2387], ["C", 0.3333, 0.5, 0.2387], ["C", 0.5, 0.8333, 0.2387], ["C", 0.5, 0.3333, 0.2387], ["C", 0.6667, 0.6667, 0.2387], ["C", 0.8333, 0.0, 0.2387], ["C", 0.6667, 0.1667, 0.2387], ["C", 0.8333, 0.5, 0.2387], ["C", 0.0, 0.8333, 0.2387], ["C", 0.0, 0.3333, 0.2387], ["H", 0.1667, 0.6667, 0.2625], ["H", 0.3333, 0.0, 0.2625], ["H", 0.1667, 0.1667, 0.2625], ["H", 0.3333, 0.5, 0.2625], ["H", 0.5, 0.8333, 0.2625], ["H", 0.5, 0.3333, 0.2625], ["H", 0.6667, 0.6667, 0.2625], ["H", 0.8333, 0.0, 0.2625], ["H", 0.6667, 0.1667, 0.2625], ["H", 0.8333, 0.5, 0.2625], ["H", 0.0, 0.8333, 0.2625], ["H", 0.0, 0.3333, 0.2625], ["Y", 0.4985, 0.1278, 0.8415], ["O", 0.8577, 0.1933, 0.7944], ["O", 0.1951, 0.0204, 0.6897], ["B", 0.4781, 0.9363, 0.7097], ["B", 0.1593, 0.5594, 0.8038], ["B", 0.684, 0.6204, 0.7078], ["Y", 0.7741, 0.5009, 0.8712], ["O", 0.4037, 0.5128, 0.8097], ["O", 0.4122, 0.1208, 0.8884], ["O", 0.1743, 0.0003, 0.7707], ["Y", 0.8678, 0.8334, 0.9257], ["O", 0.3448, 0.8941, 0.867], ["O", 0.7069, 0.4713, 0.9201], ["O", 0.6629, 0.0532, 0.8522], ["Y", 0.9998, 0.7949, 0.6872], ["O", 0.0071, 0.4814, 0.9658], ["O", 0.9626, 0.7006, 0.9054], ["Y", 0.391, 0.7319, 0.8849], ["O", 0.3349, 0.7672, 0.767], ["O", 0.9465, 0.3116, 0.9278], ["B", 0.426, 0.9108, 0.765], ["B", 0.7806, 0.1833, 0.8648], ["O", 0.6751, 0.5218, 0.789], ["B", 0.9304, 0.3196, 0.7154], ["O", 0.8286, 0.1496, 0.9665], ["O", 0.3706, 0.8385, 0.6915], ["B", 0.7427, 0.4891, 0.9489], ["B", 0.1964, 0.9767, 0.8005], ["O", 0.6098, 0.6866, 0.9179], ["O", 0.8155, 0.6258, 0.9632], ["B", 0.3164, 0.9749, 0.887], ["O", 0.6014, 0.2908, 0.7664], ["O", 0.9041, 0.1798, 0.8708], ["B", 0.3363, 0.5282, 0.8334], ["O", 0.4808, 0.9746, 0.6473], ["B", 0.7108, 0.6158, 0.7658], ["O", 0.4978, 0.8855, 0.9174], ["O", 0.6166, 0.0002, 0.7006], ["O", 0.9447, 0.377, 0.6863], ["O", 0.2335, 0.5744, 0.8304], ["O", 0.687, 0.5102, 0.6884], ["Y", 0.7979, 0.9638, 0.6801], ["B", 0.4, 0.8384, 0.6614], ["O", 0.9424, 0.6354, 0.8412], ["O", 0.1916, 0.9137, 0.9036], ["O", 0.3404, 0.7091, 0.6471], ["O", 0.4259, 0.309, 0.7343], ["B", 0.8921, 0.0459, 0.877], ["O", 0.9738, 0.9737, 0.6496], ["O", 0.7167, 0.934, 0.7577], ["O", 0.9589, 0.0213, 0.8988], ["O", 0.8695, 0.1737, 0.7148], ["O", 0.6794, 0.3595, 0.965], ["B", 0.6815, 0.5138, 0.6577], ["B", 0.5406, 0.2887, 0.7379], ["O", 0.6449, 0.3271, 0.8182], ["B", 0.6678, 0.9253, 0.8502], ["O", 0.7542, 0.7554, 0.7761], ["O", 0.0882, 0.8491, 0.8129], ["O", 0.4683, 0.6034, 0.7547], ["B", 0.0564, 0.9112, 0.7537], ["B", 0.0129, 0.5187, 0.6767], ["Y", 0.6958, 0.2159, 0.6773], ["O", 0.5485, 0.8039, 0.8405], ["O", 0.6035, 0.2457, 0.7167], ["B", 0.4309, 0.561, 0.7262], ["O", 0.313, 0.0756, 0.8148], ["B", 0.8242, 0.1936, 0.9381], ["O", 0.0638, 0.6283, 0.6963], ["B", 0.6397, 0.3793, 0.792], ["B", 0.2233, 0.7254, 0.949], ["O", 0.6564, 0.7991, 0.9639], ["B", 0.5719, 0.9996, 0.9347], ["Y", 0.3644, 0.3589, 0.6841], ["O", 0.9769, 0.9634, 0.963], ["O", 0.951, 0.953, 0.7501], ["Y", 0.1097, 0.6225, 0.747], ["O", 0.6753, 0.3682, 0.6461], ["O", 0.3344, 0.1509, 0.6476], ["O", 0.3536, 0.3866, 0.9039], ["O", 0.371, 0.5236, 0.8627], ["O", 0.5203, 0.0127, 0.9623], ["O", 0.288, 0.4563, 0.7203], ["O", 0.5377, 0.4951, 0.647], ["B", 0.0353, 0.7071, 0.8199], ["O", 0.6533, 0.8299, 0.6467], ["O", 0.1341, 0.3473, 0.9631], ["Y", 0.4618, 0.2895, 0.9232], ["O", 0.4523, 0.9783, 0.7371], ["O", 0.1704, 0.8027, 0.9636], ["O", 0.1868, 0.6973, 0.9187], ["O", 0.18, 0.8825, 0.6471], ["O", 0.8144, 0.1446, 0.6482], ["O", 0.7073, 0.5781, 0.7374], ["Y", 0.2976, 0.3758, 0.7703], ["B", 0.4277, 0.4434, 0.8788], ["O", 0.5237, 0.9839, 0.787], ["O", 0.308, 0.6778, 0.9627], ["O", 0.0787, 0.6283, 0.7998], ["O", 0.5127, 0.5337, 0.9624], ["O", 0.9356, 0.3924, 0.7402], ["O", 0.0451, 0.7952, 0.7386], ["O", 0.7882, 0.9252, 0.86], ["O", 0.3463, 0.1812, 0.9623], ["O", 0.8116, 0.6407, 0.6459], ["O", 0.6994, 0.115, 0.9226], ["B", 0.1059, 0.7677, 0.9083], ["O", 0.2075, 0.3412, 0.6505], ["B", 0.5834, 0.6683, 0.9471], ["B", 0.8104, 0.8844, 0.7595], ["B", 0.9815, 0.2065, 0.796], ["O", 0.7897, 0.7692, 0.7004], ["O", 0.1034, 0.2145, 0.7965], ["Y", 0.712, 0.1461, 0.7546], ["Y", 0.5335, 0.7619, 0.7907], ["B", 0.0354, 0.3816, 0.9519], ["O", 0.5293, 0.5923, 0.7037], ["B", 0.2372, 0.0207, 0.662], ["O", 0.5411, 0.4317, 0.8688], ["O", 0.0112, 0.5379, 0.6468], ["O", 0.1664, 0.4884, 0.7796], ["O", 0.7504, 0.2885, 0.8687]]}, "definitions": "The barrier for holes is the channel's valence edge less the insulator's, and that for electrons is the insulator's conduction edge less the channel's. By our own rule, the glass's valence edge passes over one filled level for every 20 anions, which in oxides usually puts it 0.2 to 0.7 eV under the highest, and with nitrogen can put it further. Its conduction edge passes over up to as many empty levels that are spread over fewer than ten atoms.", "run_times": ["r²SCAN and HSE06 on the channel's crystal (8 atoms): 8 s on 16 vCPUs (Intel Xeon).", "melt, quench and vibrations of the glass with PET-MAD, 6 runs (125 atoms): 1,434 to 1,742 s each on 4 vCPUs (Intel Xeon).", "r²SCAN relaxation of the glass in the DFT code, 6 runs (125 atoms): 213 to 490 s each on 16 vCPUs (AMD EPYC, Intel Xeon).", "levels of the glass in the DFT code, once with HSE06 and twice with dielectric-dependent PBE0, 6 runs (125 atoms): 249 to 910 s each on 16 vCPUs (AMD EPYC, Intel Xeon).", "melt and quench of the insulator on the channel with PET-MAD, 10 runs (290 atoms): 879 to 3,133 s each on 16 vCPUs (AMD EPYC, Intel Xeon).", "r²SCAN relaxation of the stack in the DFT code, 10 runs (386 atoms): 173 to 389 s each on 16 vCPUs (AMD EPYC, Intel Xeon)."]}